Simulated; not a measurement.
{"formula": "Al2CS", "space_group": "I-42d", "property": "band gap", "method": {"name": "HSE06, without phonons or spin–orbit coupling, but for the values that name the coupling", "program": "dft", "known_error": "In our tests on 150 semiconductors to which it gave 1 to 4 eV, HSE06 missed the measured gap by 0.3 eV on average, and was up to about 1 eV too narrow in ionic ones."}, "structure": {"cell": {"a": 5.015, "c": 9.681}, "sites": [["Al", "8d", 0.1762, 0.25, 0.125], ["C", "4a", 0, 0, 0], ["S", "4b", 0, 0, 0.5]], "relaxed_in": "r²SCAN", "starting_structure": "a calculated one from the Open Quantum Materials Database"}, "values": {"band_gap_eV": 2.52, "gap_type": "direct", "valence_top_at": "Γ", "conduction_bottom_at": "Γ", "least_direct_gap_eV": 2.52, "band_gap_with_spin_orbit_eV": 2.51}, "ground_state": {"method": "r²SCAN", "program": "dft", "energy_above_hull_meV_per_atom": 0, "band_gap_eV": 2.07, "magnetic_order": "none"}, "notes_on_the_results": {"notes": ["The gap with spin–orbit coupling is HSE06's, less the 0.01 eV that the coupling takes from the gap in r²SCAN on this structure."]}, "run_times": {"this_property": ["HSE06 single point with band energies (8 atoms, 75 k-points, bands at 2 k-points): 13 s on 16 vCPUs (AMD EPYC).", "r²SCAN+SOC single point with band energies (8 atoms, 75 k-points, with a search for the band edges): 13 s on 16 vCPUs (AMD EPYC).", "Together these used 6.9 vCPU-minutes.", "Of these, the runs added for a study of the band edges with spin–orbit coupling used 3.5 vCPU-minutes."]}}